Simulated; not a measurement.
{"formula": "Ba2TiOF6", "space_group": "Cc", "property": "Bader charges", "method": {"name": "r²SCAN, with Bader's analysis of the density", "program": "our DFT code", "known_error": "In our tests on over 100 crystals, our DFT code's and VASP's mean charges of an element differed by 0.01 e in the median, and by about 0.3 e at most, in perchlorates, where our DFT code's match a calculation with all the electrons."}, "notes": ["Sites are numbered by element in the order of the structure's list, and are given only where an element's atoms differ by 0.05 e or more.", "A Bader charge is not an oxidation state: in a salt it's usually smaller, and in an alloy it also counts how the atoms share the space.", "Our own script averages the atoms' charges, and gives any maximum of the density on a bond between two like atoms of a non-metal or metalloid to those atoms.", "The remaining notes are on the crystal's structure and ground state.", "In a wide-gap oxide of Ti, V, Nb, Ta, Mo or W, the gap in r²SCAN is typically 0 to 15% below the measured edge of absorption, by our tests."], "structure": {"cell": {"a": 11.412, "b": 9.306, "c": 7.224, "beta": 126.72}, "sites": [["Ba", "4a", 0, 0.1204, 0], ["Ba", "4a", 0.2027, 0.3264, 0.6549], ["Ti", "4a", 0.3765, 0.0062, 0.5687], ["O", "4a", 0.372, 0.0629, 0.7931], ["F", "4a", 0.0016, 0.1457, 0.3716], ["F", "4a", 0.0582, 0.4053, 0.177], ["F", "4a", 0.1871, 0.0863, 0.8901], ["F", "4a", 0.2814, 0.1824, 0.3908], ["F", "4a", 0.3164, 0.4585, 0.0477], ["F", "4a", 0.4768, 0.1688, 0.2085]], "relaxed_in": "r²SCAN", "starting_structure": "a measured one from the Crystallography Open Database"}, "values": {"mean_charges_e": {"Ba": 1.74, "Ti": 2.43, "O": -1.13, "F": -0.79}, "charges_of_unlike_sites_e": {"F1": -0.85, "F2": -0.76, "F3": -0.77, "F4": -0.79, "F5": -0.85, "F6": -0.75}, "mean_basin_volumes_Å3": {"Ba": 23.1, "Ti": 6.7, "O": 13.7, "F": 14.5}}, "ground_state": {"method": "r²SCAN", "program": "our DFT code", "energy_above_hull_meV_per_atom": 7, "magnetic_order": "none"}, "run_times": {"this_property": ["Our DFT code, r²SCAN single point with Bader charges (20 atoms, 5×5×5 k-mesh): 8 s on 16 vCPUs (AMD EPYC)."]}}